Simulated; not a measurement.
{"material": "amorphous SiO₂/largely crystalline HfO₂ with an oxide layer of 75% Pm and 25% Eu", "family": "dipole layers between amorphous silica and largely crystalline hafnia", "design": {"dopant": "Eu", "codopant": "Pm", "share": 75}, "added_cations_1e14_per_cm2": {"Eu": 1.81, "Pm": 5.44}, "method": "Learned potentials made this structure. NEP89 quenched the two films, and PET-MAD relaxed them, and then, with every mass set to 25 u, melted the middle of the stack at 5000 K, held it at 3200 K for 4.5 ps, cooled it to 1400 K in 9 ps and then to 100 K, and relaxed it. r²SCAN in VASP at 420 eV (PAW, Γ point, dipole correction) then relaxed it for up to 12 steps, towards 0.12 eV/Å. Atoms tagged 0 stayed where the potentials put them, and those tagged 2 moved as one body. A threshold shift is the vacuum step of a blank, which is the same stack with a layer of HfO₂, less this stack's. The learned potential is poor for open 4f shells, so it melted Y in place of Eu, and only the DFT relaxation tells the two apart. There Eu is trivalent, with its 4f electrons held in the core, so their levels are left out of the gap. The learned potential is poor for open 4f shells, so it melted La in place of Pm, and only the DFT relaxation tells the two apart. There Pm is trivalent, with its 4f electrons held in the core, so their levels are left out of the gap. Our DFT code has no PAW file of Eu, Gd or Yb with 4f in the core, so VASP calculated these cells. The undoped ones are our DFT code's.", "check_against_measurements": "This method missed its check: for six elements, differences between mean shifts were 0.32 V off, where 0.25 was allowed and predicting no change gives 0.44. That supports a large change's direction, and not its size. The other quantities are unchecked. No measured shift was compared for Eu. No measured shift was compared for Pm.", "limits": "There is no silicon channel, gate metal or fixed charge, and the layer was put at the interface by hand. The potentials have no explicit long-range electrostatics. PET-MAD's energies favour large dipoles more than r²SCAN's do, so it probably exaggerates differences between layers. The slab's free faces can set its gap. The melt's height is fixed by an assumed volume for each oxide, which the added thickness mostly repeats.", "note": "This is one small glass. Its step scatters from glass to glass by 0.6 to 1.2 V, depending on the layer, so only the mean of many is a prediction. A state's shares are of its weight inside VASP's PAW spheres, and another division would give other shares.", "caution": "Some of these results are doubtful; see the notes after them.", "zero_of_the_shifts": "The blank only adds HfO₂ to HfO₂, which should shift nothing, yet its vacuum step lies 0.26 ± 0.05 V from that of the stack with no layer, for an unknown cause. So the zero of these shifts is unsure by about that much, and those from the blank were mostly more negative than the measured ones.", "threshold_shift_of_all_cells_V": {"mean": -0.5, "standard_error": 0.063, "cells": 128, "mean_from_the_stack_with_no_layer": -0.236}, "r2SCAN": {"vacuum_step_hafnia_less_silica_eV": -0.387, "slab_gap_eV": 4.079, "highest_filled_state_shares": {"O": 0.87, "Si": 0.0, "Hf": 0.02, "Eu": 0.06, "Pm": 0.04}, "lowest_empty_state_shares": {"O": 0.41, "Si": 0.15, "Hf": 0.14, "Eu": 0.08, "Pm": 0.22}, "threshold_shift_V": -1.612, "largest_force_left_eV_per_angstrom": 0.424, "dopants": {"Eu": {"effective_coordination_number": 4.23, "oxygen_bond_angstrom": 2.237, "share_of_its_oxygens_on_Si": 0.44, "share_of_its_oxygens_on_Hf": 0.44}, "Pm": {"effective_coordination_number": 5.02, "oxygen_bond_angstrom": 2.337, "share_of_its_oxygens_on_Si": 0.5, "share_of_its_oxygens_on_Hf": 0.5}}, "Si_O_Si_bridges": 41, "oxygens_on_one_Si": 14, "O_O_bonds": 0}, "HSE06_on_that_structure": {"slab_gap_eV": 5.103}, "structure_from_the_learned_potentials": {"cell_angstrom": [10.5, 10.5, 29.0], "elements": "O O O O Si O O Si O O O Si O O Si O O Si O O O O O O O O O O Si O Si O Si O O Si O Si O O O O Si O Si O O Si O O Si Si Si O O Si O O O O O Si Si O Si Si O Si Si Si O O O O O O O O O O O Hf Hf O Hf Hf O O O O O O O O O O O O O Hf O Hf O Hf O O O Hf O O O O Hf O O O O O Hf O Hf O Hf Hf Hf Hf Hf Hf Hf Hf O O O Hf Hf O O Hf O O O Hf O Hf O O O Eu O O Pm Pm O O O Eu O O O Pm O Pm Pm Pm", "tags": "10111101010011110011001101001001100010001001010101010111000000010100100111211111222121211122212122222212121112221111221211211111212212222222111211111111111111111111", "positions_angstrom": [[1.29, 1.753, 9.927], [8.316, 8.392, 5.28], [5.024, 3.696, 11.42], [3.457, 7.799, 13.874], [1.435, 2.723, 11.269], [10.387, 3.112, 11.698], [6.318, 6.711, 5.101], [9.773, 5.59, 14.528], [1.421, 1.264, 5.355], [7.481, 9.969, 12.126], [6.534, 1.057, 5.78], [5.37, 5.598, 5.793], [3.641, 9.988, 9.99], [4.244, 5.313, 9.572], [9.017, 0.128, 12.404], [9.163, 0.983, 10.964], [9.181, 1.003, 5.421], [1.27, 0.757, 8.652], [8.984, 1.08, 13.673], [7.466, 2.894, 11.486], [0.269, 9.429, 5.556], [5.67, 9.144, 5.588], [9.738, 5.915, 12.907], [3.253, 7.618, 8.642], [2.613, 5.385, 7.396], [10.347, 4.138, 15.033], [7.86, 4.992, 7.957], [8.038, 2.604, 7.138], [3.774, 4.677, 10.985], [3.978, 0.631, 5.556], [2.709, 4.539, 6.012], [9.213, 5.97, 10.048], [2.6, 8.747, 9.659], [3.137, 3.019, 6.309], [5.168, 0.045, 7.853], [8.206, 8.943, 8.18], [1.305, 9.66, 9.14], [0.126, 0.5, 5.939], [1.202, 4.577, 5.42], [2.591, 0.856, 7.725], [2.249, 2.197, 12.556], [9.595, 8.329, 7.602], [6.825, 8.054, 5.862], [2.319, 4.005, 10.746], [2.78, 1.459, 6.224], [5.576, 1.43, 10.077], [8.992, 4.563, 5.618], [7.257, 8.883, 10.919], [10.44, 6.802, 5.627], [5.276, 1.436, 12.704], [10.389, 5.257, 6.1], [4.02, 6.282, 13.689], [3.793, 6.082, 8.237], [10.046, 9.395, 12.505], [9.181, 3.415, 9.489], [5.854, 2.271, 11.455], [3.939, 5.173, 5.124], [8.042, 10.459, 7.615], [7.034, 8.044, 7.491], [0.086, 0.824, 7.551], [4.993, 6.322, 7.194], [9.786, 8.22, 5.986], [7.77, 4.099, 6.608], [8.453, 8.854, 9.793], [9.235, 4.966, 8.827], [5.068, 0.008, 9.451], [6.305, 4.276, 5.949], [5.329, 0.082, 6.23], [9.046, 2.598, 10.872], [7.97, 1.132, 6.503], [10.423, 5.112, 7.735], [2.093, 7.952, 10.942], [7.083, 3.403, 19.596], [9.819, 3.591, 20.227], [5.742, 7.085, 23.844], [2.138, 5.493, 17.999], [9.838, 1.912, 18.19], [7.64, 3.149, 16.7], [1.724, 0.117, 19.188], [4.654, 0.109, 20.284], [8.504, 1.834, 22.082], [1.784, 8.831, 23.471], [4.37, 0.082, 22.372], [5.275, 2.769, 15.135], [9.618, 3.584, 22.371], [5.91, 5.315, 19.716], [5.782, 5.328, 21.889], [1.918, 7.268, 19.749], [0.381, 6.625, 15.183], [9.902, 7.074, 20.275], [8.183, 7.08, 23.897], [2.932, 0.081, 23.895], [3.255, 5.332, 22.083], [1.778, 3.41, 19.563], [0.491, 7.084, 23.843], [5.645, 6.237, 13.892], [5.742, 3.581, 23.846], [0.534, 8.83, 21.886], [2.932, 3.581, 23.899], [1.783, 5.331, 23.471], [8.183, 0.081, 23.895], [7.036, 8.83, 23.472], [3.337, 0.191, 14.503], [1.784, 1.829, 23.471], [8.234, 0.531, 16.598], [0.532, 5.332, 21.885], [7.108, 0.327, 19.549], [0.74, 8.899, 19.809], [4.597, 7.006, 20.204], [3.255, 1.833, 22.082], [8.506, 8.831, 22.082], [8.503, 5.332, 22.081], [8.597, 7.059, 18.746], [9.946, 5.329, 18.251], [5.188, 1.558, 17.8], [2.636, 8.15, 16.829], [8.183, 3.583, 23.898], [5.782, 1.823, 21.889], [5.95, 8.914, 19.731], [0.532, 1.823, 21.887], [3.451, 7.061, 18.381], [4.592, 8.82, 18.305], [7.035, 1.83, 23.473], [5.645, 1.856, 19.787], [3.505, 2.091, 14.173], [0.916, 5.244, 19.661], [0.644, 1.858, 19.783], [8.641, 3.704, 18.417], [4.369, 3.583, 22.375], [6.424, 1.467, 16.254], [2.932, 7.081, 23.896], [5.783, 8.829, 21.888], [9.841, 0.041, 20.23], [9.62, 0.082, 22.37], [7.035, 5.331, 23.473], [3.255, 8.832, 22.082], [0.492, 3.583, 23.841], [4.37, 7.083, 22.372], [5.742, 0.083, 23.844], [0.491, 0.082, 23.843], [2.247, 2.62, 15.609], [8.682, 10.355, 18.393], [4.67, 3.621, 20.251], [9.62, 7.082, 22.37], [7.442, 5.463, 18.104], [3.435, 5.251, 14.793], [9.979, 8.707, 18.26], [1.58, 8.524, 15.033], [3.686, 5.758, 12.168], [1.03, 10.346, 15.997], [3.219, 10.478, 17.259], [10.224, 1.63, 15.514], [8.16, 5.631, 14.839], [4.879, 5.657, 17.959], [6.005, 9.329, 10.04], [1.736, 4.774, 16.027], [7.457, 8.689, 18.25], [7.113, 7.033, 20.093], [7.111, 7.484, 11.639], [6.129, 4.954, 16.034], [5.754, 10.262, 15.509], [10.431, 7.531, 11.206], [5.172, 9.574, 13.587], [7.447, 5.479, 12.48]]}, "structure_after_r2SCAN": {"cell_angstrom": [10.5, 10.5, 29.0], "elements": "O O O O Si O O Si O O O Si O O Si O O Si O O O O O O O O O O Si O Si O Si O O Si O Si O O O O Si O Si O O Si O O Si Si Si O O Si O O O O O Si Si O Si Si O Si Si Si O O O O O O O O O O O Hf Hf O Hf Hf O O O O O O O O O O O O O Hf O Hf O Hf O O O Hf O O O O Hf O O O O O Hf O Hf O Hf Hf Hf Hf Hf Hf Hf Hf O O O Hf Hf O O Hf O O O Hf O Hf O O O Eu O O Pm Pm O O O Eu O O O Pm O Pm Pm Pm", "tags": "10111101010011110011001101001001100010001001010101010111000000010100100111211111222121211122212122222212121112221111221211211111212212222222111211111111111111111111", "positions_angstrom": [[1.284, 1.734, 9.917], [8.316, 8.392, 5.28], [4.976, 3.638, 11.376], [3.959, 7.8, 13.718], [1.461, 2.714, 11.238], [10.403, 3.071, 11.664], [6.318, 6.711, 5.101], [10.03, 5.63, 14.216], [1.421, 1.264, 5.355], [7.51, 9.941, 12.052], [6.534, 1.057, 5.78], [5.37, 5.598, 5.793], [3.675, 10.016, 10.011], [4.272, 5.268, 9.523], [9.028, 0.151, 12.266], [9.113, 0.978, 10.798], [9.181, 1.003, 5.421], [1.27, 0.757, 8.652], [8.955, 1.196, 13.456], [7.49, 2.965, 11.393], [0.269, 9.429, 5.556], [5.67, 9.144, 5.588], [9.999, 6.063, 12.616], [3.275, 7.617, 8.665], [2.613, 5.385, 7.396], [10.585, 4.146, 14.614], [7.86, 4.992, 7.957], [8.038, 2.604, 7.138], [3.77, 4.649, 10.93], [3.978, 0.631, 5.556], [2.709, 4.539, 6.012], [9.172, 5.989, 10.038], [2.644, 8.766, 9.679], [3.137, 3.019, 6.309], [5.168, 0.045, 7.853], [8.206, 8.943, 8.18], [1.34, 9.65, 9.124], [0.126, 0.5, 5.939], [1.202, 4.577, 5.42], [2.591, 0.856, 7.725], [2.317, 2.164, 12.481], [9.595, 8.329, 7.602], [6.825, 8.054, 5.862], [2.312, 3.991, 10.66], [2.78, 1.459, 6.224], [5.648, 1.484, 9.944], [8.992, 4.563, 5.618], [7.255, 8.842, 10.871], [10.44, 6.802, 5.627], [5.37, 1.341, 12.511], [10.389, 5.257, 6.1], [4.298, 6.219, 13.518], [3.793, 6.082, 8.237], [10.068, 9.436, 12.314], [9.239, 3.427, 9.448], [5.906, 2.298, 11.34], [3.939, 5.173, 5.124], [8.042, 10.459, 7.615], [7.034, 8.044, 7.491], [0.086, 0.824, 7.551], [4.993, 6.322, 7.194], [9.786, 8.22, 5.986], [7.77, 4.099, 6.608], [8.482, 8.803, 9.784], [9.235, 4.966, 8.827], [5.089, 0.043, 9.439], [6.305, 4.276, 5.949], [5.329, 0.082, 6.23], [9.071, 2.59, 10.811], [7.97, 1.132, 6.503], [10.423, 5.112, 7.735], [2.118, 7.986, 10.962], [7.568, 3.472, 19.065], [10.27, 3.65, 19.685], [6.237, 7.16, 23.286], [2.697, 5.6, 17.688], [10.337, 2.024, 17.604], [8.02, 3.174, 16.223], [2.228, 0.221, 18.673], [5.158, 0.174, 19.732], [9.0, 1.909, 21.524], [2.28, 8.906, 22.912], [4.866, 0.157, 21.813], [5.549, 2.781, 14.776], [10.113, 3.659, 21.813], [6.43, 5.378, 19.192], [6.278, 5.404, 21.33], [2.435, 7.39, 19.352], [0.572, 6.65, 14.964], [10.4, 7.092, 19.71], [8.679, 7.155, 23.339], [3.427, 0.156, 23.337], [3.75, 5.407, 21.525], [2.233, 3.498, 19.081], [0.986, 7.159, 23.284], [5.895, 5.839, 13.546], [6.237, 3.656, 23.288], [1.029, 8.905, 21.328], [3.427, 3.656, 23.34], [2.279, 5.406, 22.912], [8.678, 0.156, 23.337], [7.532, 8.906, 22.914], [3.63, 0.19, 14.404], [2.28, 1.904, 22.913], [8.641, 0.605, 16.146], [1.028, 5.407, 21.326], [7.619, 0.404, 19.033], [1.261, 8.984, 19.247], [5.116, 7.088, 19.691], [3.75, 1.908, 21.524], [9.002, 8.906, 21.524], [8.999, 5.408, 21.522], [9.094, 7.119, 18.196], [10.519, 5.317, 17.667], [5.634, 1.581, 17.323], [2.92, 8.361, 16.641], [8.678, 3.658, 23.34], [6.278, 1.898, 21.331], [6.479, 9.003, 19.205], [1.027, 1.898, 21.328], [3.946, 7.153, 17.974], [5.147, 8.868, 17.775], [7.53, 1.905, 22.915], [6.161, 1.929, 19.266], [3.726, 2.081, 13.984], [1.39, 5.349, 19.203], [1.121, 1.944, 19.232], [9.118, 3.764, 17.884], [4.864, 3.658, 21.817], [6.845, 1.487, 15.763], [3.427, 7.156, 23.338], [6.278, 8.904, 21.33], [10.348, 0.122, 19.672], [10.116, 0.158, 21.811], [7.53, 5.406, 22.915], [3.75, 8.907, 21.523], [0.987, 3.658, 23.282], [4.865, 7.158, 21.814], [6.237, 0.158, 23.286], [0.986, 0.157, 23.284], [2.489, 2.587, 15.399], [9.182, 10.4, 17.874], [5.178, 3.692, 19.709], [10.116, 7.157, 21.811], [7.967, 5.508, 17.585], [3.67, 5.334, 14.705], [10.474, 8.75, 17.74], [1.827, 8.582, 14.782], [3.657, 5.746, 12.079], [1.125, 10.42, 15.535], [3.782, 10.505, 16.912], [10.491, 1.71, 15.111], [8.399, 5.64, 14.458], [5.395, 5.761, 17.47], [6.045, 9.362, 9.978], [1.927, 4.738, 15.857], [7.975, 8.766, 17.757], [7.628, 7.097, 19.542], [6.97, 7.476, 11.594], [6.492, 4.872, 15.643], [6.137, 10.239, 15.217], [10.473, 7.642, 11.046], [5.366, 9.596, 13.386], [7.754, 5.497, 12.209]]}, "notes_on_the_results": {"known_limit": "Where our DFT code holds a lanthanide's 4f shell in the core, it uses pslibrary's PAW files with an added f projector. That projector was set by agreement with VASP, so a repeat in VASP isn't wholly independent. "}, "run_times": ["melt and quench of 2 cells with the learned potential PET-MAD, 64 runs (164 atoms): 1,916 to 7,999 s each on 4 vCPUs (AMD EPYC, Intel Xeon).", "r²SCAN relaxation in VASP, 128 runs (164 atoms): 861 to 7,116 s each on 16 vCPUs (AMD EPYC, Intel Xeon).", "HSE06 single point in VASP, 4 runs (164 atoms): 1,146 to 2,007 s each on 16 vCPUs (AMD EPYC)."]}